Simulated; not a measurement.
{"formula": "Hf2Ag", "space_group": "I4/mmm", "property": "phonon-limited electrical resistivity", "method": {"name": "Harmonic phonons and their coupling to the electrons by linear response in r²SCAN, without spin–orbit coupling, and then the Boltzmann equation, whose result our own script scales to the converged plasma energy", "program": "dft", "known_error": "In our tests it gave 0.35 to 1.6 times the measured resistivities of 37 compounds, and typically 0.85 times."}, "notes": ["The mesh of phonons stands for a supercell 12 Å wide. The electrons' smearing of 0.4 eV, with which the phonons were calculated, can hide a weak charge-density wave. For the sums over the Fermi surface, the phonons and their coupling were interpolated onto a much denser mesh.", "The resistivity that is given without an axis is the inverse of the conductivity's mean over directions, the mean free path is a mean too, and the plasma energy a root mean square.", "In our tests on 20 superconductors, λ in r²SCAN was typically 1.5 times the value inferred from experiment."], "values": {"resistivity_300K_microohm_cm": 18, "resistivity_by_axis_300K_microohm_cm": {"a": 18, "c": 19}, "resistivity_rise_300K_percent_per_K": 0.35, "resistivity_77K_microohm_cm": 3.6, "resistivity_of_8nm_wire_along_best_of_three_axes_300K_microohm_cm": 40, "current_weighted_mean_free_path_300K_nm": 13, "drude_lifetime_300K_fs": 20, "electronic_thermal_conductivity_by_wiedemann_franz_300K_W_per_m_K": 40, "plasma_energy_eV": 3.7, "plasma_energy_by_axis_eV": {"a": 3.8, "c": 3.4}, "root_mean_square_fermi_speed_1e6_m_per_s": 0.53, "states_of_both_spins_at_fermi_level_per_eV_per_atom": 0.37, "electron_phonon_coupling_lambda": 0.2, "transport_electron_phonon_coupling": 0.2, "phonon_energy_below_which_half_of_the_transport_coupling_lies_meV": 11, "phonon_energy_below_which_half_of_the_resistivity_at_77K_lies_meV": 11}, "structure": {"cell": {"a": 3.206, "c": 11.943}, "sites": [["Hf", "4e", 0, 0, 0.3353], ["Ag", "2a", 0, 0, 0]], "relaxed_in": "r²SCAN", "starting_structure": "a calculated one from the Materials Project"}, "ground_state": {"method": "r²SCAN", "program": "dft", "energy_above_hull_meV_per_atom": 0, "magnetic_order": "none"}, "notes_on_the_results": {"notes": ["In μΩ cm, the resistivity is 1207 times the transport coupling, λ_tr, over the square of the plasma energy in eV, times 0.98 for how fully 300 K excites the phonons, and times 1.02 for the rest: the current favours the states that scatter least, and the bands change within kT of the Fermi level. The rise with temperature and the value at 77 K are by Ziman's formula, which at 77 K lay 10 to 80% above the full Boltzmann equation in our tests.", "The wire is a square one along a, the best of three directions at right angles, whose walls scatter every electron diffusely. Wires in other directions may differ: in our two tests on cubic metals, they gave up to 7% more in NiAl, and about twice as much in ReO₃.", "The mean free path isn't scaled to the converged plasma energy, and its convergence with the mesh for the Fermi surface wasn't checked. With an eighth of the points on the mesh for the Fermi surface, the resistivity comes out within 1%, and the wire's differs by under 1%. The density of states on the mesh for the Fermi surface is 6% below the converged one, so λ is probably about as much too low. The figure that is given for the states at the Fermi level is the converged one, and not the mesh's. There were 2 runs, in which the phonons' mesh, the k-points and the Fermi surface's mesh stood for supercells of the following widths. At 12, 36 and 96 Å, the Fermi surface wasn't well resolved, and λ was 0.20. The run at 12, 36 and 143 Å gave this result. The phonons' own mesh wasn't refined. The phonons were calculated directly at none of the wavevectors that would double the primitive cell, so an instability there could be missed."]}, "run_times": {"this_property": ["r²SCAN single point (3 atoms, 147 k-points): 3 s on 4 vCPUs (AMD EPYC 9R45).", "r²SCAN relaxation, 2 runs (3 atoms, 4 steps): 8 s (576 k-points) and 28 s (3,456 k-points) on 4 vCPUs (Intel Xeon 6975P-C).", "r²SCAN DFPT electron–phonon coupling with its ground state, Boltzmann resistivity and Eliashberg equations (3 atoms, 675 k-points, 25-point q-mesh, 12,800-point fine k- and q-mesh): 12 min on 16 vCPUs (AMD EPYC).", "r²SCAN DFPT electron–phonon coupling with its ground state, Boltzmann resistivity and Eliashberg equations (3 atoms, 675 k-points, 25-point q-mesh, 43,200-point fine k- and q-mesh): 8.4 min on 60 vCPUs (Intel Xeon).", "Together these used 12 vCPU-hours."]}}